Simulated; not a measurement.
{"film": "amorphous In–Ga oxide (In:Ga = 1:2)", "defect": "an oxygen vacancy", "method": "Plane-wave PAW DFT in VASP 6.6.1, with the potentials In_d, Ga_d_GW, Zn, O and H, at 450 eV, in a periodic amorphous cell of about 72 metal atoms, made self-consistent at the one k-point (¼, ¼, ¼). Each run begins with a rough one in PBEsol, which in a charged cell gives a BRMIX warning, as it starts from neutral atoms. Every run is a single point at a structure that r²SCAN relaxed in our DFT code, in a cell that a learned potential had quenched. A defect's structure is a minimum from a search about one site. It needn't be the lowest there, nor its charge the stable one. The cell has one defect for about 100 O, and a uniform background cancels any charge. Its O are matched to the perfect film's by the least movement, which also names any vacant site, and a distance from the defect is from the nearest of that site and its H. r²SCAN and LAK are meta-GGAs, and HSE06 is a screened hybrid. A hyperfine coupling, as ESR or ENDOR sees it, is between the cell's one unpaired electron and a nucleus, with the atoms at rest, scalar relativity and no spin–orbit coupling. It has an isotropic (Fermi contact) part and a dipolar one, and its principal values include both. The core's polarisation is included for O, and left out for the metals. The nuclear g-factors are 5.586 for ¹H, −0.758 for ¹⁷O, 1.231 for ¹¹⁵In, 1.344 for ⁶⁹Ga and 0.350 for ⁶⁷Zn, from PySCF's table. An atom's spin is that within its own sphere, so the atoms' spins add up to less than one, and H's small sphere holds only about 37% of a neutral H atom's. The spread is the share of the atoms over which the spin lies, by the participation ratio of their spins' sizes. The pattern's standard deviation is that in field of all the ESR lines together, resolved splittings included, from the couplings of all the cell's In, Ga and H, taken as those isotopes, over all directions, at a g of 2 and in a much greater field. It isn't one line's width, and where one nucleus gives most of it, ESR may see separate lines. In, Ga and Zn count as bonded to O within 2.65, 2.35 and 2.5 Å, and to H within 2.45, 2.2 and 2.25, and H to O within 1.3. Sites with no such form, which can be most of them, give no value. Two sites that lead to one form count once, and a quantity is over those that have it in all its methods.", "film's_making": "The film is modelled by 8 cubic, periodic and stoichiometric cells of 180 atoms, with no surface and no hydrogen of their own. A learned potential cooled each from a melt, at 10 K/ps from 1,900 to 700 K, at no pressure. r²SCAN relaxed the cells to zero pressure, though a cube keeps a shear stress of about 1 GPa, and aged them: it put a vacancy (neutral, and +2) or a proton at each O, or a hydride beside each metal atom, relaxed, undid that and relaxed again, and kept any form that was over 0.04 eV lower with no O–O or metal–metal bond. A wider search can still find lower ones. A sputtered or ALD film isn't made so, and its structure may differ.", "known_errors": "Such a form is almost never the stable one, and many sites have none. Of about 2,100, 99% lay over the mean of the two neighbouring charges in HSE06, and a neutral H atom by 1.7 to 3.2 eV. In eight small radicals in r²SCAN, each element's largest principal values were on average within 3% of those of PySCF with all electrons. In another, whose spin lies in a p orbital of O, r²SCAN's isotropic part there was 50% too large, and HSE06's 4%. At a Zn with spin in its d shell, the core's term that is left out can exceed the isotropic coupling. In six defects' cells in r²SCAN, four k-points moved the largest isotropic coupling by at most 3%, though in three the gap closed, so a larger cell, which wasn't tried, might not hold the electron so. LAK's and HSE06's values are at r²SCAN's structure, and would differ at their own. No second code has repeated a film.", "lab_check": "Against the largest principal values at ten nuclei, of interstitial Zn in ZnSe, H in CaF₂, muonium in MgO and the radicals ZnH, GaO and InO, HSE06's median miss was 5%, with eight within 30%, which passes our bars of 15% and three quarters. r²SCAN's was 5%, and LAK's 6%. But the only Ga and In among them, in GaO and InO, were 46 and 68% too small in HSE06, 30 and 44% in r²SCAN, and 10 and 12% in LAK. We found no measured coupling of a vacancy, or in a film.", "summary_of": "Hyperfine couplings", "density_g/cm³": 5.82, "cells": 8, "the standard deviation of the whole ESR pattern at charge +1, in mT": {"values": 28, "how_many_of_those_are_of_a_form_that": {"lies over another that a wider search found at its site": 3, "is shallow in r²SCAN, and may ionise in a larger cell": 7}, "mean": {"r²SCAN": 174.6, "LAK": 172.5, "HSE06": 182.5}, "standard_deviation": {"r²SCAN": 143.9, "LAK": 145.4, "HSE06": 151.8}, "least": {"r²SCAN": 51.7, "LAK": 48.5, "HSE06": 50.1}, "most": {"r²SCAN": 638.6, "LAK": 646.9, "HSE06": 670.2}}, "¹¹⁵In's isotropic coupling at the metal with the most spin at charge +1, in MHz": {"values": 7, "how_many_of_those_are_of_a_form_that": {"lies over another that a wider search found at its site": 3, "is shallow in r²SCAN, and may ionise in a larger cell": 2}, "mean": {"r²SCAN": 3570, "LAK": 3562, "HSE06": 3773}, "standard_deviation": {"r²SCAN": 1629, "LAK": 1692, "HSE06": 1674}, "least": {"r²SCAN": 1585, "LAK": 1628, "HSE06": 1784}, "most": {"r²SCAN": 6219, "LAK": 6302, "HSE06": 6527}}, "⁶⁹Ga's isotropic coupling at the metal with the most spin at charge +1, in MHz": {"values": 21, "how_many_of_those_are_of_a_form_that": {"is shallow in r²SCAN, and may ionise in a larger cell": 5}, "mean": {"r²SCAN": 1796, "LAK": 1866, "HSE06": 1831}, "standard_deviation": {"r²SCAN": 781, "LAK": 856, "HSE06": 838}, "least": {"r²SCAN": 799, "LAK": 788, "HSE06": 816}, "most": {"r²SCAN": 3832, "LAK": 4059, "HSE06": 4036}}}